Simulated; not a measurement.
{"series": "Core levels of the products of the adsorption of MoO2Cl2 on the bare nonpolar faces of hexagonal semiconductors", "what_changes": "the compound", "about": "These values are gathered from the members' own records, and the series may have further members that aren't given here. A pair of members is compared in the methods that have both. The methods disagree on it if two put it in opposite orders, each by more than any stated margin, and it's otherwise too close to tell if one is within that margin. Signs are counted likewise. A percentage is null where the mean size is within the margin. Agreement between methods doesn't show that they're right.", "quantities": [{"quantity": "Mo 3d5/2 binding energy from the clean face's vacuum level, in eV", "methods_and_checks": ["Plane-wave PAW DFT in VASP 6.6.1, as the difference of total energies with and without a core hole, corrected on a surface for the hole's periodic images. Each functional takes the same structure, which r²SCAN+rVV10 in our DFT code relaxed, mostly from a learned potential's proposal. Each element's binding energies are tied to one measured line, so the functionals' agreement on their size shows little, and it's their changes between members that test them. The runs have a frozen core, and on our test molecules r²SCAN's 2p shifts of Al, Si, P and S were on average 6 to 7% larger than all-electron PySCF's, by up to 0.6 eV, and some metals' were off by as large a share or more. A small shift whose initial- and final-state parts nearly cancel can be off by a larger one. A member with unlike atoms of an element gives the sort that its note names. Unless the quantity names an element, that atom can be of another element from one member to the next, as the one that binds comes first. Outside metals each face has its own zero, its vacuum level, so a change of binding energy between faces includes that of their potentials, and spectra wouldn't show it as it stands. Members can differ in their site and coverage, and their own records have the known errors."], "members": [{"member": "bare AlN(10-10)", "note": "3d5/2 of Mo in ClMoO2, bonded to 2 O and Cl, and to 2 N of the surface; its own record has a doubt; its sort is unchecked against measurements. Its energy was slow to settle, probably as electrons drifted into a level that the hole pulls down, so every functional's value may include some or all of that transfer.", "r²SCAN": 236.26, "HSE06": 237.0, "PBEsol": 235.91}, {"member": "bare GaN(10-10)", "note": "3d5/2 of Mo in Cl2MoO2, bonded to 2 O and 2 Cl, and to N of the surface; its own record has a doubt; its sort is unchecked against measurements. Its energy was slow to settle, probably as electrons drifted into a level that the hole pulls down, so every functional's value may include some or all of that transfer.", "r²SCAN": 236.71, "HSE06": 237.54, "PBEsol": 236.34}, {"member": "bare wurtzite ZnO(10-10)", "note": "3d5/2 of Mo in ClMoO2, bonded to 2 O and Cl, and to 2 O of the surface; its own record has a doubt; its sort is unchecked against measurements. Its energy was slow to settle, probably as electrons drifted into a level that the hole pulls down, so every functional's value may include some or all of that transfer.", "r²SCAN": 237.18, "HSE06": 238.08, "PBEsol": 236.68}], "agreement": {"margin": 0.1, "all methods": {"on_each_member's_sign": {"agree": 3, "disagree": 0}, "on_each_pair's_order": {"agree": 3, "disagree": 0}}, "HSE06 against r²SCAN": {"on_each_member's_sign": {"agree": 3, "disagree": 0}, "on_each_pair's_order": {"agree": 3, "disagree": 0}, "mean_difference": 0.823, "mean_absolute_difference_as_percent_of_the_mean_size": 0.3, "mean_absolute_difference_in_changes_between_members_as_percent_of_their_mean_size": 17.4}, "PBEsol against r²SCAN": {"on_each_member's_sign": {"agree": 3, "disagree": 0}, "on_each_pair's_order": {"agree": 3, "disagree": 0}, "mean_difference": -0.407, "mean_absolute_difference_as_percent_of_the_mean_size": 0.2, "mean_absolute_difference_in_changes_between_members_as_percent_of_their_mean_size": 16.3}}}, {"quantity": "shift from free MoO2Cl2's Mo bonded to 2 O and 2 Cl, in eV", "methods_and_checks": ["Plane-wave PAW DFT in VASP 6.6.1, as the difference of total energies with and without a core hole, corrected on a surface for the hole's periodic images. Each functional takes the same structure, which r²SCAN+rVV10 in our DFT code relaxed, mostly from a learned potential's proposal. Each element's binding energies are tied to one measured line, so the functionals' agreement on their size shows little, and it's their changes between members that test them. The runs have a frozen core, and on our test molecules r²SCAN's 2p shifts of Al, Si, P and S were on average 6 to 7% larger than all-electron PySCF's, by up to 0.6 eV, and some metals' were off by as large a share or more. A small shift whose initial- and final-state parts nearly cancel can be off by a larger one. A member with unlike atoms of an element gives the sort that its note names. Unless the quantity names an element, that atom can be of another element from one member to the next, as the one that binds comes first. Outside metals each face has its own zero, its vacuum level, so a change of binding energy between faces includes that of their potentials, and spectra wouldn't show it as it stands. Members can differ in their site and coverage, and their own records have the known errors."], "members": [{"member": "bare AlN(10-10)", "note": "3d5/2 of Mo in ClMoO2, bonded to 2 O and Cl, and to 2 N of the surface; counted from free MoO2Cl2's Mo bonded to 2 O and 2 Cl; its own record has a doubt; its sort is unchecked against measurements. Its energy was slow to settle, probably as electrons drifted into a level that the hole pulls down, so every functional's value may include some or all of that transfer.", "r²SCAN": -3.35, "HSE06": -3.27, "PBEsol": -3.23}, {"member": "bare GaN(10-10)", "note": "3d5/2 of Mo in Cl2MoO2, bonded to 2 O and 2 Cl, and to N of the surface; counted from free MoO2Cl2's Mo bonded to 2 O and 2 Cl; its own record has a doubt; its sort is unchecked against measurements. Its energy was slow to settle, probably as electrons drifted into a level that the hole pulls down, so every functional's value may include some or all of that transfer.", "r²SCAN": -2.9, "HSE06": -2.73, "PBEsol": -2.81}, {"member": "bare wurtzite ZnO(10-10)", "note": "3d5/2 of Mo in ClMoO2, bonded to 2 O and Cl, and to 2 O of the surface; counted from free MoO2Cl2's Mo bonded to 2 O and 2 Cl; its own record has a doubt; its sort is unchecked against measurements. Its energy was slow to settle, probably as electrons drifted into a level that the hole pulls down, so every functional's value may include some or all of that transfer.", "r²SCAN": -2.44, "HSE06": -2.19, "PBEsol": -2.46}], "agreement": {"margin": 0.1, "all methods": {"on_each_member's_sign": {"agree": 3, "disagree": 0}, "on_each_pair's_order": {"agree": 3, "disagree": 0}}, "HSE06 against r²SCAN": {"on_each_member's_sign": {"agree": 3, "disagree": 0}, "on_each_pair's_order": {"agree": 3, "disagree": 0}, "mean_difference": 0.167, "mean_absolute_difference_as_percent_of_the_mean_size": 5.8, "mean_absolute_difference_in_changes_between_members_as_percent_of_their_mean_size": 18.7}, "PBEsol against r²SCAN": {"on_each_member's_sign": {"agree": 3, "disagree": 0}, "on_each_pair's_order": {"agree": 3, "disagree": 0}, "mean_difference": 0.0633, "mean_absolute_difference_as_percent_of_the_mean_size": 2.6, "mean_absolute_difference_in_changes_between_members_as_percent_of_their_mean_size": 15.4}}}, {"quantity": "Cl 2p3/2 binding energy from the clean face's vacuum level, in eV", "methods_and_checks": ["Plane-wave PAW DFT in VASP 6.6.1, as the difference of total energies with and without a core hole, corrected on a surface for the hole's periodic images. Each functional takes the same structure, which r²SCAN+rVV10 in our DFT code relaxed, mostly from a learned potential's proposal. Each element's binding energies are tied to one measured line, so the functionals' agreement on their size shows little, and it's their changes between members that test them. The runs have a frozen core, and on our test molecules r²SCAN's 2p shifts of Al, Si, P and S were on average 6 to 7% larger than all-electron PySCF's, by up to 0.6 eV, and some metals' were off by as large a share or more. A small shift whose initial- and final-state parts nearly cancel can be off by a larger one. A member with unlike atoms of an element gives the sort that its note names. Unless the quantity names an element, that atom can be of another element from one member to the next, as the one that binds comes first. Outside metals each face has its own zero, its vacuum level, so a change of binding energy between faces includes that of their potentials, and spectra wouldn't show it as it stands. Members can differ in their site and coverage, and their own records have the known errors."], "members": [{"member": "bare AlN(10-10)", "note": "2p3/2 of Cl, bonded to Al of the surface; its sort is unchecked against measurements", "r²SCAN": 202.79, "HSE06": 202.71, "PBEsol": 202.87}, {"member": "bare GaN(10-10)", "note": "2p3/2 of Cl in Cl2MoO2, bonded to Mo, and to Ga of the surface; its sort is unchecked against measurements", "r²SCAN": 203.9, "HSE06": 203.9, "PBEsol": 203.93}, {"member": "bare wurtzite ZnO(10-10)", "note": "2p3/2 of Cl, bonded to 2 Zn of the surface; its sort is unchecked against measurements", "r²SCAN": 203.62, "HSE06": 203.61, "PBEsol": 203.65}], "agreement": {"margin": 0.1, "all methods": {"on_each_member's_sign": {"agree": 3, "disagree": 0}, "on_each_pair's_order": {"agree": 3, "disagree": 0}}, "HSE06 against r²SCAN": {"on_each_member's_sign": {"agree": 3, "disagree": 0}, "on_each_pair's_order": {"agree": 3, "disagree": 0}, "mean_difference": -0.03, "mean_absolute_difference_as_percent_of_the_mean_size": 0.0, "mean_absolute_difference_in_changes_between_members_as_percent_of_their_mean_size": 7.2}, "PBEsol against r²SCAN": {"on_each_member's_sign": {"agree": 3, "disagree": 0}, "on_each_pair's_order": {"agree": 3, "disagree": 0}, "mean_difference": 0.0467, "mean_absolute_difference_as_percent_of_the_mean_size": 0.0, "mean_absolute_difference_in_changes_between_members_as_percent_of_their_mean_size": 4.5}}}, {"quantity": "shift from free MoO2Cl2's Cl bonded to Mo, in eV", "methods_and_checks": ["Plane-wave PAW DFT in VASP 6.6.1, as the difference of total energies with and without a core hole, corrected on a surface for the hole's periodic images. Each functional takes the same structure, which r²SCAN+rVV10 in our DFT code relaxed, mostly from a learned potential's proposal. Each element's binding energies are tied to one measured line, so the functionals' agreement on their size shows little, and it's their changes between members that test them. The runs have a frozen core, and on our test molecules r²SCAN's 2p shifts of Al, Si, P and S were on average 6 to 7% larger than all-electron PySCF's, by up to 0.6 eV, and some metals' were off by as large a share or more. A small shift whose initial- and final-state parts nearly cancel can be off by a larger one. A member with unlike atoms of an element gives the sort that its note names. Unless the quantity names an element, that atom can be of another element from one member to the next, as the one that binds comes first. Outside metals each face has its own zero, its vacuum level, so a change of binding energy between faces includes that of their potentials, and spectra wouldn't show it as it stands. Members can differ in their site and coverage, and their own records have the known errors."], "members": [{"member": "bare AlN(10-10)", "note": "2p3/2 of Cl, bonded to Al of the surface; counted from free MoO2Cl2's Cl bonded to Mo; its sort is unchecked against measurements", "r²SCAN": -3.75, "HSE06": -3.88, "PBEsol": -3.7}, {"member": "bare GaN(10-10)", "note": "2p3/2 of Cl in Cl2MoO2, bonded to Mo, and to Ga of the surface; counted from free MoO2Cl2's Cl bonded to Mo; its sort is unchecked against measurements", "r²SCAN": -2.64, "HSE06": -2.69, "PBEsol": -2.63}, {"member": "bare wurtzite ZnO(10-10)", "note": "2p3/2 of Cl, bonded to 2 Zn of the surface; counted from free MoO2Cl2's Cl bonded to Mo; its sort is unchecked against measurements", "r²SCAN": -2.92, "HSE06": -2.98, "PBEsol": -2.92}], "agreement": {"margin": 0.1, "all methods": {"on_each_member's_sign": {"agree": 3, "disagree": 0}, "on_each_pair's_order": {"agree": 3, "disagree": 0}}, "HSE06 against r²SCAN": {"on_each_member's_sign": {"agree": 3, "disagree": 0}, "on_each_pair's_order": {"agree": 3, "disagree": 0}, "mean_difference": -0.08, "mean_absolute_difference_as_percent_of_the_mean_size": 2.6, "mean_absolute_difference_in_changes_between_members_as_percent_of_their_mean_size": 7.2}, "PBEsol against r²SCAN": {"on_each_member's_sign": {"agree": 3, "disagree": 0}, "on_each_pair's_order": {"agree": 3, "disagree": 0}, "mean_difference": 0.02, "mean_absolute_difference_as_percent_of_the_mean_size": 0.6, "mean_absolute_difference_in_changes_between_members_as_percent_of_their_mean_size": 4.5}}}, {"quantity": "O 1s binding energy from the clean face's vacuum level, in eV", "methods_and_checks": ["Plane-wave PAW DFT in VASP 6.6.1, as the difference of total energies with and without a core hole, corrected on a surface for the hole's periodic images. Each functional takes the same structure, which r²SCAN+rVV10 in our DFT code relaxed, mostly from a learned potential's proposal. Each element's binding energies are tied to one measured line, so the functionals' agreement on their size shows little, and it's their changes between members that test them. The runs have a frozen core, and on our test molecules r²SCAN's 2p shifts of Al, Si, P and S were on average 6 to 7% larger than all-electron PySCF's, by up to 0.6 eV, and some metals' were off by as large a share or more. A small shift whose initial- and final-state parts nearly cancel can be off by a larger one. A member with unlike atoms of an element gives the sort that its note names. Unless the quantity names an element, that atom can be of another element from one member to the next, as the one that binds comes first. Outside metals each face has its own zero, its vacuum level, so a change of binding energy between faces includes that of their potentials, and spectra wouldn't show it as it stands. Members can differ in their site and coverage, and their own records have the known errors."], "members": [{"member": "bare AlN(10-10)", "note": "1s of O in ClMoO2, bonded to Mo, and to Al of the surface; its sort is unchecked against measurements", "r²SCAN": 535.2, "HSE06": 535.15, "PBEsol": 535.34}, {"member": "bare GaN(10-10)", "note": "1s of O in Cl2MoO2, bonded to Mo, and to Ga of the surface; its own record has a doubt; its sort is unchecked against measurements. Its energy was slow to settle, probably as electrons drifted into a level that the hole pulls down, so every functional's value may include some or all of that transfer.", "r²SCAN": 536.17, "HSE06": 536.2, "PBEsol": 536.26}, {"member": "bare wurtzite ZnO(10-10)", "note": "1s of O in ClMoO2, bonded to Mo, and to Zn of the surface; its sort is unchecked against measurements", "r²SCAN": 535.55, "HSE06": 535.59, "PBEsol": 535.64}], "agreement": {"margin": 0.1, "all methods": {"on_each_member's_sign": {"agree": 3, "disagree": 0}, "on_each_pair's_order": {"agree": 3, "disagree": 0}}, "HSE06 against r²SCAN": {"on_each_member's_sign": {"agree": 3, "disagree": 0}, "on_each_pair's_order": {"agree": 3, "disagree": 0}, "mean_difference": 0.00667, "mean_absolute_difference_as_percent_of_the_mean_size": 0.0, "mean_absolute_difference_in_changes_between_members_as_percent_of_their_mean_size": 9.3}, "PBEsol against r²SCAN": {"on_each_member's_sign": {"agree": 3, "disagree": 0}, "on_each_pair's_order": {"agree": 3, "disagree": 0}, "mean_difference": 0.107, "mean_absolute_difference_as_percent_of_the_mean_size": 0.0, "mean_absolute_difference_in_changes_between_members_as_percent_of_their_mean_size": 5.2}}}, {"quantity": "shift from free MoO2Cl2's O bonded to Mo, in eV", "methods_and_checks": ["Plane-wave PAW DFT in VASP 6.6.1, as the difference of total energies with and without a core hole, corrected on a surface for the hole's periodic images. Each functional takes the same structure, which r²SCAN+rVV10 in our DFT code relaxed, mostly from a learned potential's proposal. Each element's binding energies are tied to one measured line, so the functionals' agreement on their size shows little, and it's their changes between members that test them. The runs have a frozen core, and on our test molecules r²SCAN's 2p shifts of Al, Si, P and S were on average 6 to 7% larger than all-electron PySCF's, by up to 0.6 eV, and some metals' were off by as large a share or more. A small shift whose initial- and final-state parts nearly cancel can be off by a larger one. A member with unlike atoms of an element gives the sort that its note names. Unless the quantity names an element, that atom can be of another element from one member to the next, as the one that binds comes first. Outside metals each face has its own zero, its vacuum level, so a change of binding energy between faces includes that of their potentials, and spectra wouldn't show it as it stands. Members can differ in their site and coverage, and their own records have the known errors."], "members": [{"member": "bare AlN(10-10)", "note": "1s of O in ClMoO2, bonded to Mo, and to Al of the surface; counted from free MoO2Cl2's O bonded to Mo; its sort is unchecked against measurements", "r²SCAN": -3.19, "HSE06": -3.29, "PBEsol": -3.12}, {"member": "bare GaN(10-10)", "note": "1s of O in Cl2MoO2, bonded to Mo, and to Ga of the surface; counted from free MoO2Cl2's O bonded to Mo; its own record has a doubt; its sort is unchecked against measurements. Its energy was slow to settle, probably as electrons drifted into a level that the hole pulls down, so every functional's value may include some or all of that transfer.", "r²SCAN": -2.23, "HSE06": -2.24, "PBEsol": -2.2}, {"member": "bare wurtzite ZnO(10-10)", "note": "1s of O in ClMoO2, bonded to Mo, and to Zn of the surface; counted from free MoO2Cl2's O bonded to Mo; its sort is unchecked against measurements", "r²SCAN": -2.84, "HSE06": -2.86, "PBEsol": -2.82}], "agreement": {"margin": 0.1, "all methods": {"on_each_member's_sign": {"agree": 3, "disagree": 0}, "on_each_pair's_order": {"agree": 3, "disagree": 0}}, "HSE06 against r²SCAN": {"on_each_member's_sign": {"agree": 3, "disagree": 0}, "on_each_pair's_order": {"agree": 3, "disagree": 0}, "mean_difference": -0.0433, "mean_absolute_difference_as_percent_of_the_mean_size": 1.6, "mean_absolute_difference_in_changes_between_members_as_percent_of_their_mean_size": 9.4}, "PBEsol against r²SCAN": {"on_each_member's_sign": {"agree": 3, "disagree": 0}, "on_each_pair's_order": {"agree": 3, "disagree": 0}, "mean_difference": 0.04, "mean_absolute_difference_as_percent_of_the_mean_size": 1.5, "mean_absolute_difference_in_changes_between_members_as_percent_of_their_mean_size": 5.2}}}, {"quantity": "shift from the substrate's own line, of a surface atom that the species has changed, in eV", "methods_and_checks": ["Plane-wave PAW DFT in VASP 6.6.1, as the difference of total energies with and without a core hole, corrected on a surface for the hole's periodic images. Each functional takes the same structure, which r²SCAN+rVV10 in our DFT code relaxed, mostly from a learned potential's proposal. Each element's binding energies are tied to one measured line, so the functionals' agreement on their size shows little, and it's their changes between members that test them. The runs have a frozen core, and on our test molecules r²SCAN's 2p shifts of Al, Si, P and S were on average 6 to 7% larger than all-electron PySCF's, by up to 0.6 eV, and some metals' were off by as large a share or more. A small shift whose initial- and final-state parts nearly cancel can be off by a larger one. A member with unlike atoms of an element gives the sort that its note names. Unless the quantity names an element, that atom can be of another element from one member to the next, as the one that binds comes first. Outside metals each face has its own zero, its vacuum level, so a change of binding energy between faces includes that of their potentials, and spectra wouldn't show it as it stands. Members can differ in their site and coverage, and their own records have the known errors."], "members": [{"member": "bare AlN(10-10)", "note": "2p3/2 of surface Al bonded to 3 N, and to O of the species; its sort is unchecked against measurements", "r²SCAN": 0.81, "HSE06": 0.83, "PBEsol": 0.77}, {"member": "bare GaN(10-10)", "note": "2p3/2 of surface Ga bonded to 3 N, and to O of the species; its sort is unchecked against measurements", "r²SCAN": 0.25, "HSE06": 0.29, "PBEsol": 0.23}, {"member": "bare wurtzite ZnO(10-10)", "note": "2p3/2 of surface Zn bonded to 3 O, and to O of the species; its sort is unchecked against measurements", "r²SCAN": 0.4, "HSE06": 0.42, "PBEsol": 0.4}], "agreement": {"margin": 0.1, "all methods": {"on_each_member's_sign": {"agree": 3, "disagree": 0}, "on_each_pair's_order": {"agree": 3, "disagree": 0}}, "HSE06 against r²SCAN": {"on_each_member's_sign": {"agree": 3, "disagree": 0}, "on_each_pair's_order": {"agree": 3, "disagree": 0}, "mean_difference": 0.0267, "mean_absolute_difference_as_percent_of_the_mean_size": 5.5, "mean_absolute_difference_in_changes_between_members_as_percent_of_their_mean_size": 3.6}, "PBEsol against r²SCAN": {"on_each_member's_sign": {"agree": 3, "disagree": 0}, "on_each_pair's_order": {"agree": 3, "disagree": 0}, "mean_difference": -0.02, "mean_absolute_difference_as_percent_of_the_mean_size": 4.1, "mean_absolute_difference_in_changes_between_members_as_percent_of_their_mean_size": 7.1}}}]}